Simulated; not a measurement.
{"formula": "CaY4Si3O13", "space_group": "P6_3", "property": "spin–orbit splittings at the band edges", "method": {"name": "r²SCAN with spin–orbit coupling", "program": "dft", "known_error": "In our tests on 11 semiconductors with no atom heavier than tellurium, r²SCAN's split-off energies were typically 5% under the measured ones (in Carrier and Wei, arXiv:cond-mat/0403409), while its gaps are usually too narrow, and its spin splittings have had only one test against measurement (Sakano et al., arXiv:1205.3005)."}, "notes": ["The bands, and so the gap, were made self-consistent with spin–orbit coupling, with no atom moved.", "The remaining notes are on the crystal's structure and ground state.", "The gap in r²SCAN is typically 20 to 30% too narrow, by our tests."], "values": {"r²SCAN_gap_without_the_coupling_eV": 5.49, "r²SCAN_gap_with_the_coupling_eV": 5.49, "valence_top_at": "Γ", "conduction_bottom_at": "M", "valence_spin_splitting_meV": 0, "valence_spin_splitting_coefficient_α_eV_Å": "under 0.05", "conduction_spin_splitting_meV": 0, "conduction_spin_splitting_coefficient_α_eV_Å": "under 0.05"}, "structure": {"cell": {"a": 9.346, "c": 6.79}, "sites": [["Ca", "2b", "1/3", "2/3", 0.0006], ["Y", "2b", "1/3", "2/3", 0.4972], ["Y", "6c", 0.0031, 0.7661, 0.2471], ["Si", "6c", 0.0273, 0.6288, 0.7493], ["O", "2a", 0, 0, 0.2445], ["O", "6c", 0.0893, 0.751, 0.558], ["O", "6c", 0.0914, 0.7547, 0.9364], ["O", "6c", 0.1255, 0.5261, 0.7402], ["O", "6c", 0.1705, 0.4865, 0.2561]], "relaxed_in": "r²SCAN", "starting_structure": "a guess, made by putting other elements into another crystal's structure, and relaxing or resizing it with learned potentials"}, "ground_state": {"method": "r²SCAN", "program": "dft", "energy_above_hull_meV_per_atom": 0, "magnetic_order": "none"}, "notes_on_the_results": {"notes": ["Without the coupling, neither edge is a threefold level that lies clear of the other bands, so no split-off energy is given.", "Spins at the valence edge: the band's two branches lie within 1 meV of each other. Near Γ they have no splitting that is linear in k, or one with a coefficient under 0.05 eV Å.", "Spins at the conduction edge: the band's two branches lie within 1 meV of each other. Near M they have no splitting that is linear in k, or one with a coefficient under 0.05 eV Å. The fit gives about 0.011, which is too small to be resolved here."]}, "run_times": {"this_property": ["r²SCAN+SOC single point with band energies (42 atoms, 36 k-points, with a search for the band edges over many further k-points): 2.2 min on 16 vCPUs (AMD EPYC)."]}}